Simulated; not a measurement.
{"formula": "Sr2Pt3Ga4Sn", "space_group": "P-4m2", "property": "Bader charges", "method": {"name": "r²SCAN, with Bader's analysis of the density", "program": "our DFT code", "known_error": "In our tests on over 100 crystals, our DFT code's and VASP's mean charges of an element differed by 0.01 e in the median, and by about 0.3 e at most, in perchlorates, where our DFT code's match a calculation with all the electrons."}, "notes": ["Sites are numbered by element in the order of the structure's list, and are given only where an element's atoms differ by 0.05 e or more.", "A Bader charge is not an oxidation state: in a salt it's usually smaller, and in an alloy it also counts how the atoms share the space.", "Our own script averages the atoms' charges, and gives any maximum of the density on a bond between two like atoms of a non-metal or metalloid to those atoms.", "Electrons between the atoms, as in an electride, count as an atom's unless the density has a maximum there.", "The values leave out spin–orbit coupling."], "values": {"mean_charges_e": {"Sr": 1.42, "Pt": -1.36, "Ga": 0.31, "Sn": 0.0}, "charges_of_unlike_sites_e": {"Pt1": -1.19, "Pt2": -1.45, "Ga1": 0.5, "Ga2": 0.48, "Ga3": 0.13}, "mean_basin_volumes_Å3": {"Sr": 18.2, "Pt": 27.1, "Ga": 16.3, "Sn": 23.7}}, "structure": {"cell": {"a": 4.37, "c": 10.832}, "sites": [["Sr", "2g", 0, 0.5, 0.2581], ["Pt", "1a", 0, 0, 0], ["Pt", "2g", 0, 0.5, 0.6209], ["Ga", "1c", 0.5, 0.5, 0.5], ["Ga", "1d", 0, 0, 0.5], ["Ga", "2g", 0, 0.5, 0.8521], ["Sn", "1b", 0.5, 0.5, 0]], "relaxed_in": "r²SCAN", "starting_structure": "a calculated one from the Alexandria database"}, "ground_state": {"method": "r²SCAN", "program": "our DFT code", "energy_above_hull_meV_per_atom": 38, "magnetic_order": "none"}, "run_times": {"this_property": ["Our DFT code, r²SCAN single point with Bader charges (10 atoms, 432 k-points): 40 s on 4 vCPUs (AMD EPYC)."]}}